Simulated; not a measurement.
{"material": "amorphous Al₀.₉Pr₀.₁O₁.₅ on GaN", "family": "amorphous insulators on GaN and silicon carbide", "design": {"channel": "GaN", "host": "Al", "guest": "Pr", "share": 0.1, "nitrogen": 0}, "what": "one cell of amorphous Al₀.₉Pr₀.₁O₁.₅", "formula": "Al43Pr5O72", "method": "Quenched from the melt with the learned potential PET-MAD, which also gave the vibrations, and relaxed with its cell in r²SCAN (our DFT code). The gap with vibrations is from one snapshot, so its difference from the gap at rest is noisy. A gap is at Γ. It passes over one filled level for every 20 anions, and up to as many empty ones that are spread over fewer than ten atoms. Our DFT code is version 0.2.0, and VASP is version 6.6.1, in our patched build r10. PET-MAD gives forces in two ways, as the gradient of its energy and by a quicker direct prediction, which needn't agree with it. This cell was quenched with the gradient, and the glasses in the method's own check against measurements with the direct forces. The optical permittivity is from r²SCAN in VASP.", "check_against_measurements": {"summary": "Barriers for holes were compared with 18 photoemission values from three groups, mostly of simple oxides on GaN. A change of insulator within one group's values was 0.63 eV off, against 1.03 eV for predicting no change, but among the metal oxides alone it was hardly better than predicting no change. Barriers for electrons failed the same check (1.6 eV off, no better than no change), and oxynitrides, the interface's own dipole and the other properties are unchecked.", "properties": {"barrier for holes": {"bar": "missed, with an error in a change of 0.63 eV, where 0.5 was allowed and predicting no change gives 1.03", "least_change_taken_as_resolved": "0.65 eV"}}, "failed": {"barrier for electrons": "an error in a change of 1.63 eV, against a bar of 0.50 and 1.60 for predicting no change"}}, "known_limit": "Against 12 measured cases on GaN and SiC, ten of this method's conduction edges were within about 0.8 eV, as often high as low. MgO's was about 3 eV too low, and that of an oxide of Al and Ti 1.5 eV too high. So a change in the barrier for electrons between insulators was no better than predicting none. Where our DFT code holds a lanthanide's 4f shell in the core, it uses pslibrary's PAW files with an added f projector. That projector was set by agreement with VASP, so a repeat in VASP isn't wholly independent.", "caveats": ["The learned potential treated Pr as La. DFT has Pr with its 4f shell in the core, so the edges leave out any 4f levels.", "By our own rule, a cell is partly crystallised if its cations' strongest Bragg peak is over half a perfect crystal's. Glassy ones have 0.15 to 0.4 of it, and some lie between.", "The hybrid's gaps of these glasses can miss those of real films by about 2 eV either way. Silica's is 9.9 eV against a measured 8.9 (Afanas'ev and Stesmans, 2000), and MgO's barriers on GaN are 2.3 eV for holes and 0.1 for electrons, against a measured 1.2 and 2.8 (Supardan and colleagues, 2019)."], "quench_ps": 13.8, "partly_crystallised": false, "density_g_cm3": 3.433, "optical_permittivity_zz": 2.823, "gap_ev": {"r2scan": 4.296, "hse06": 5.369, "dielectric_dependent_pbe0": 7.141, "dielectric_dependent_pbe0_with_vibrations": 7.07}, "cations": {"Al": {"anions_around": 4.326, "median_bond_angstrom": 1.788}, "Pr": {"anions_around": 6.4, "median_bond_angstrom": 2.434}}, "largest_force_left_ev_angstrom": 0.038, "structure_from_learned_potential": {"lattice_angstrom": [[11.334, 0.0, 0.0], [0.0, 11.334, 0.0], [0.0, 0.0, 11.334]], "sites_fractional": [["O", 0.6004, 0.8216, 0.1577], ["Al", 0.1909, 0.4753, 0.7779], ["O", 0.5755, 0.2045, 0.092], ["O", 0.6589, 0.5668, 0.8966], ["Al", 0.688, 0.8473, 0.0361], ["O", 0.3817, 0.3176, 0.9869], ["Al", 0.708, 0.2468, 0.1695], ["Pr", 0.375, 0.8171, 0.8794], ["O", 0.5831, 0.4851, 0.6716], ["Al", 0.1667, 0.7308, 0.3588], ["O", 0.2899, 0.3773, 0.4263], ["O", 0.2646, 0.0265, 0.612], ["O", 0.0222, 0.9875, 0.3952], ["Pr", 0.7754, 0.9942, 0.3617], ["O", 0.5209, 0.3586, 0.3753], ["O", 0.0974, 0.1866, 0.2643], ["O", 0.4138, 0.8691, 0.4877], ["O", 0.8951, 0.9375, 0.1922], ["Al", 0.1086, 0.7303, 0.7394], ["Al", 0.0537, 0.3459, 0.549], ["O", 0.893, 0.5541, 0.2962], ["O", 0.9164, 0.345, 0.6175], ["O", 0.8168, 0.631, 0.5246], ["O", 0.3705, 0.5874, 0.5424], ["O", 0.173, 0.8312, 0.4803], ["Al", 0.6941, 0.4693, 0.7789], ["Al", 0.3573, 0.3177, 0.8331], ["O", 0.3256, 0.6995, 0.0898], ["Al", 0.03, 0.4733, 0.3099], ["Al", 0.8488, 0.5032, 0.1485], ["O", 0.3214, 0.6984, 0.3401], ["Al", 0.5076, 0.0951, 0.8004], ["O", 0.7604, 0.3384, 0.8233], ["Al", 0.4421, 0.5605, 0.6859], ["Al", 0.0192, 0.8947, 0.2691], ["O", 0.2023, 0.8517, 0.7658], ["O", 0.8325, 0.5253, 0.7329], ["Al", 0.8027, 0.1826, 0.8238], ["O", 0.5232, 0.6349, 0.3065], ["Al", 0.513, 0.9722, 0.5599], ["O", 0.2081, 0.3033, 0.7905], ["O", 0.4912, 0.9719, 0.714], ["O", 0.1535, 0.0815, 0.8529], ["Al", 0.1673, 0.0308, 0.0039], ["O", 0.2175, 0.889, 0.9984], ["Al", 0.0936, 0.2285, 0.8643], ["O", 0.7207, 0.6094, 0.145], ["Al", 0.6289, 0.7089, 0.8178], ["O", 0.1574, 0.4481, 0.6086], ["Al", 0.2472, 0.138, 0.2475], ["Al", 0.393, 0.6303, 0.2116], ["O", 0.863, 0.0574, 0.9071], ["O", 0.6923, 0.2973, 0.5195], ["O", 0.9978, 0.7649, 0.3635], ["O", 0.2729, 0.0616, 0.3764], ["Al", 0.8757, 0.0365, 0.0645], ["Al", 0.24, 0.5101, 0.4885], ["O", 0.3326, 0.4803, 0.2093], ["O", 0.4843, 0.6849, 0.7649], ["O", 0.2118, 0.4866, 0.9779], ["O", 0.726, 0.3973, 0.1208], ["O", 0.1567, 0.8327, 0.2318], ["Al", 0.6365, 0.5193, 0.048], ["Al", 0.1882, 0.7707, 0.091], ["O", 0.0402, 0.4564, 0.8341], ["O", 0.0166, 0.3601, 0.4039], ["O", 0.9526, 0.243, 0.8137], ["Al", 0.0584, 0.4535, 0.9986], ["Pr", 0.3165, 0.2164, 0.5653], ["O", 0.3669, 0.2392, 0.2243], ["Al", 0.9117, 0.391, 0.7702], ["Al", 0.6107, 0.0876, 0.998], ["Al", 0.8736, 0.6792, 0.3879], ["O", 0.9122, 0.5379, 0.0087], ["O", 0.855, 0.8604, 0.5273], ["O", 0.6732, 0.1762, 0.304], ["O", 0.0199, 0.716, 0.608], ["O", 0.8533, 0.1883, 0.1336], ["O", 0.4327, 0.2169, 0.7492], ["O", 0.0004, 0.4104, 0.166], ["Al", 0.7115, 0.7768, 0.5335], ["Al", 0.1594, 0.9903, 0.7198], ["O", 0.1117, 0.2021, 0.5358], ["Al", 0.0338, 0.1479, 0.4097], ["Al", 0.4398, 0.7113, 0.4497], ["O", 0.136, 0.5721, 0.3801], ["O", 0.8816, 0.157, 0.4423], ["O", 0.7135, 0.0009, 0.0667], ["Al", 0.8226, 0.2283, 0.5654], ["O", 0.5972, 0.8273, 0.9109], ["O", 0.6506, 0.1281, 0.8554], ["O", 0.0797, 0.2901, 0.0068], ["O", 0.0618, 0.6997, 0.052], ["O", 0.8211, 0.7922, 0.9843], ["O", 0.0252, 0.9582, 0.6521], ["O", 0.7381, 0.7449, 0.7053], ["O", 0.2143, 0.6273, 0.7694], ["Al", 0.2763, 0.9451, 0.478], ["Al", 0.8822, 0.6599, 0.6742], ["Al", 0.0116, 0.2283, 0.134], ["Al", 0.6458, 0.7076, 0.2412], ["O", 0.3605, 0.456, 0.7663], ["O", 0.5785, 0.6902, 0.5226], ["O", 0.5029, 0.1207, 0.4988], ["O", 0.7978, 0.1251, 0.677], ["O", 0.4591, 0.0682, 0.9554], ["O", 0.9653, 0.7193, 0.8132], ["O", 0.2724, 0.1025, 0.0954], ["Al", 0.015, 0.8615, 0.5217], ["Al", 0.3451, 0.4641, 0.0499], ["O", 0.7422, 0.7539, 0.3528], ["O", 0.0347, 0.0718, 0.0708], ["Al", 0.5912, 0.2266, 0.4246], ["Al", 0.3838, 0.3694, 0.3054], ["Al", 0.9359, 0.692, 0.9667], ["Al", 0.4104, 0.1874, 0.0727], ["Pr", 0.8429, 0.9339, 0.7462], ["Pr", 0.6493, 0.4984, 0.4756], ["O", 0.4866, 0.5313, 0.0655], ["O", 0.6494, 0.9219, 0.5165]]}, "structure_after_r2scan": {"lattice_angstrom": [[11.214, -0.055, -0.168], [-0.055, 11.541, 0.108], [-0.168, 0.108, 11.277]], "sites_fractional": [["O", 0.5835, 0.806, 0.1443], ["Al", 0.1882, 0.4737, 0.7889], ["O", 0.5757, 0.205, 0.1011], ["O", 0.6628, 0.5674, 0.8832], ["Al", 0.6711, 0.844, 0.0261], ["O", 0.377, 0.3157, 0.9927], ["Al", 0.7149, 0.2512, 0.1689], ["Pr", 0.359, 0.7581, 0.8971], ["O", 0.5778, 0.4805, 0.6619], ["Al", 0.1742, 0.7359, 0.3662], ["O", 0.3029, 0.3844, 0.4351], ["O", 0.2658, 0.0287, 0.6258], ["O", 0.0206, 0.9824, 0.3955], ["Pr", 0.7831, 0.9987, 0.3597], ["O", 0.5292, 0.3588, 0.3651], ["O", 0.0944, 0.1798, 0.2666], ["O", 0.4125, 0.8796, 0.5055], ["O", 0.8898, 0.9324, 0.1927], ["Al", 0.1053, 0.7297, 0.7436], ["Al", 0.0594, 0.3443, 0.5485], ["O", 0.8905, 0.5568, 0.2957], ["O", 0.9237, 0.3388, 0.6168], ["O", 0.8115, 0.6372, 0.5181], ["O", 0.3598, 0.595, 0.5532], ["O", 0.1772, 0.8313, 0.4893], ["Al", 0.6948, 0.4684, 0.7697], ["Al", 0.3564, 0.3157, 0.8371], ["O", 0.3117, 0.6907, 0.103], ["Al", 0.0339, 0.4847, 0.3075], ["Al", 0.8545, 0.5118, 0.1418], ["O", 0.335, 0.7071, 0.3495], ["Al", 0.5094, 0.1025, 0.8026], ["O", 0.7604, 0.3383, 0.8145], ["Al", 0.4408, 0.5516, 0.6875], ["Al", 0.0186, 0.891, 0.2682], ["O", 0.2034, 0.8459, 0.7758], ["O", 0.8333, 0.5218, 0.7201], ["Al", 0.8001, 0.1802, 0.8233], ["O", 0.5375, 0.6051, 0.287], ["Al", 0.5255, 0.9843, 0.5548], ["O", 0.2046, 0.3028, 0.7988], ["O", 0.5238, 0.993, 0.7063], ["O", 0.153, 0.0792, 0.8592], ["Al", 0.1751, 0.0225, 0.0076], ["O", 0.2332, 0.8869, 0.0054], ["Al", 0.0924, 0.2248, 0.8709], ["O", 0.7254, 0.613, 0.1291], ["Al", 0.6256, 0.7095, 0.8087], ["O", 0.1588, 0.4485, 0.6143], ["Al", 0.2476, 0.1369, 0.2543], ["Al", 0.3925, 0.6294, 0.2251], ["O", 0.8586, 0.0503, 0.9037], ["O", 0.6998, 0.3035, 0.515], ["O", 0.0003, 0.7647, 0.3657], ["O", 0.2688, 0.0656, 0.3896], ["Al", 0.8684, 0.0224, 0.0594], ["Al", 0.2383, 0.5084, 0.4936], ["O", 0.3396, 0.48, 0.2074], ["O", 0.4813, 0.6803, 0.7511], ["O", 0.2089, 0.4853, 0.9777], ["O", 0.732, 0.4002, 0.117], ["O", 0.1634, 0.84, 0.242], ["Al", 0.6366, 0.521, 0.036], ["Al", 0.1845, 0.7794, 0.1016], ["O", 0.0363, 0.4508, 0.8373], ["O", 0.0292, 0.3734, 0.4032], ["O", 0.9498, 0.2397, 0.8174], ["Al", 0.0543, 0.4505, 0.0021], ["Pr", 0.3259, 0.2132, 0.5634], ["O", 0.3635, 0.2404, 0.2315], ["Al", 0.9106, 0.3869, 0.766], ["Al", 0.6067, 0.0934, 0.005], ["Al", 0.8723, 0.6804, 0.3818], ["O", 0.9149, 0.55, 0.0011], ["O", 0.8547, 0.8619, 0.5245], ["O", 0.6864, 0.1797, 0.3053], ["O", 0.0192, 0.7135, 0.6084], ["O", 0.8523, 0.1782, 0.1273], ["O", 0.4308, 0.2223, 0.7489], ["O", 0.0091, 0.4374, 0.161], ["Al", 0.71, 0.7785, 0.5193], ["Al", 0.1625, 0.9852, 0.7313], ["O", 0.1187, 0.2042, 0.5344], ["Al", 0.0405, 0.1376, 0.4148], ["Al", 0.4264, 0.7266, 0.4813], ["O", 0.1452, 0.5802, 0.3788], ["O", 0.8898, 0.1553, 0.4475], ["O", 0.7031, 0.9924, 0.0649], ["Al", 0.8259, 0.2276, 0.5649], ["O", 0.576, 0.8157, 0.9034], ["O", 0.6499, 0.1426, 0.8667], ["O", 0.0747, 0.285, 0.0151], ["O", 0.0434, 0.7363, 0.0625], ["O", 0.8069, 0.7999, 0.9676], ["O", 0.0278, 0.9518, 0.6552], ["O", 0.7349, 0.7469, 0.6982], ["O", 0.2094, 0.6264, 0.7843], ["Al", 0.2739, 0.9504, 0.4937], ["Al", 0.8779, 0.6604, 0.6709], ["Al", 0.0125, 0.2, 0.1286], ["Al", 0.6454, 0.6996, 0.2293], ["O", 0.359, 0.4559, 0.7757], ["O", 0.5748, 0.6942, 0.5096], ["O", 0.5073, 0.1275, 0.4891], ["O", 0.7921, 0.1244, 0.6754], ["O", 0.455, 0.0814, 0.9562], ["O", 0.9605, 0.7228, 0.8118], ["O", 0.2731, 0.0996, 0.1046], ["Al", 0.0155, 0.8573, 0.524], ["Al", 0.346, 0.4606, 0.0492], ["O", 0.7418, 0.7561, 0.3408], ["O", 0.0361, 0.0553, 0.0707], ["Al", 0.5998, 0.2317, 0.4185], ["Al", 0.3854, 0.3706, 0.3071], ["Al", 0.9266, 0.7026, 0.9655], ["Al", 0.409, 0.1882, 0.0786], ["Pr", 0.8395, 0.9326, 0.74], ["Pr", 0.6442, 0.5033, 0.4658], ["O", 0.4836, 0.5306, 0.033], ["O", 0.6488, 0.9222, 0.4969]]}, "run_times": ["r²SCAN and HSE06 on the channel's crystal in our DFT code (4 atoms): 11 s on 16 vCPUs (Intel Xeon).", "melt and quench of the insulator on the channel with PET-MAD, 10 runs (302 atoms): 837 to 2,326 s each on 16 vCPUs (AMD EPYC, Intel Xeon).", "r²SCAN relaxation of the stack in our DFT code, 10 runs (392 atoms): 402 to 1,560 s each on 16 vCPUs (AMD EPYC, Intel Xeon).", "melt, quench and vibrations of the glass with PET-MAD, on its energy's gradient, 6 runs (120 atoms): 4,096 to 5,014 s each on 4 vCPUs (AMD EPYC).", "r²SCAN relaxation of the glass in our DFT code, 6 runs (120 atoms): 87 to 189 s each on 16 vCPUs (AMD EPYC, Intel Xeon).", "levels of the glass in our DFT code, once with HSE06 and twice with dielectric-dependent PBE0, 6 runs (120 atoms): 158 to 333 s each on 16 vCPUs (AMD EPYC, Intel Xeon)."]}